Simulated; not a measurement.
{"formula": "AgBi2SbO6", "space_group": "R3", "property": "electronic permittivity and Born charges", "method": {"name": "HSE06 perturbation theory, with the ions held, on the structure from r²SCAN", "program": "dft", "known_error": "In our tests of HSE06 on 19 crystals without moments, the electronic permittivity was typically 2% from the measured one, and at worst 35% too low."}, "notes": ["The indices and the reflectance, at normal incidence, hold well below the gap and above the vibrations, and the polarisability is by Clausius and Mossotti's relation. A single permittivity is a mean over directions, and the single index and the reflectance follow from the mean electronic permittivity. The principal indices are listed lowest first, and the birefringence is their spread.", "Tensors have x along a and y in the plane of a and b, and a Born tensor is that of the atom at its site's listed position, with a row for each direction of the field. An element's sites are numbered in the structure's order.", "The structure's stability wasn't tested in HSE06.", "The values leave out spin–orbit coupling.", "The remaining notes are on the crystal's structure and ground state.", "r²SCAN puts Cu's and Ag's filled d levels too high, so such a compound's gap is typically 0.8 to 1.5 eV too narrow, and can close.", "With spin–orbit coupling a gap in r²SCAN is usually too narrow, so it needn't be nearer the real one than the gap without."], "caution": "The crystal's structure or ground state is in some doubt; see the notes after the results.", "values": {"electronic_permittivity": 5.14, "refractive_index": 2.27, "principal_refractive_indices": [2.214, 2.292, 2.292], "birefringence": 0.078, "reflectance_below_the_gap": 0.15, "electronic_polarisability_Å3_per_formula_unit": 20.3, "electronic_permittivity_tensor": [[5.25, 0, 0], [0, 5.25, 0], [0, 0, 4.9]], "born_charges_e": [{"site": "Ag", "mean": 1.32, "tensor": [[1.58, -0.03, 0], [0.03, 1.58, 0], [0, 0, 0.81]]}, {"site": "Bi1", "mean": 4.7, "tensor": [[4.41, -0.3, 0], [0.3, 4.41, 0], [0, 0, 5.3]]}, {"site": "Bi2", "mean": 4.81, "tensor": [[5.36, 0.4, 0], [-0.4, 5.36, 0], [0, 0, 3.7]]}, {"site": "Sb", "mean": 4.47, "tensor": [[4.6, -0.12, 0], [0.12, 4.6, 0], [0, 0, 4.22]]}, {"site": "O1", "mean": -2.57, "tensor": [[-2.75, 0.77, -0.87], [0.58, -2.37, 0.48], [-0.72, 0.24, -2.58]]}, {"site": "O2", "mean": -2.53, "tensor": [[-2.9, -0.29, -0.6], [-0.13, -2.6, 0.59], [-0.55, 0.76, -2.09]]}]}, "structure": {"cell": {"a": 5.919, "c": 14.529}, "sites": [["Ag", "3a", 0, 0, 0], ["Bi", "3a", 0, 0, 0.2413], ["Bi", "3a", 0, 0, 0.7535], ["Sb", "3a", 0, 0, 0.4536], ["O", "9b", -0.003, 0.7442, 0.3583], ["O", "9b", 0.0143, 0.4111, 0.1855]], "relaxed_in": "r²SCAN", "starting_structure": "a calculated one from the Alexandria database"}, "ground_state": {"method": "r²SCAN", "program": "dft", "energy_above_hull_meV_per_atom": 71, "magnetic_order": "none"}, "notes_on_the_results": {"notes": ["The remaining notes are on the crystal's structure and ground state.", "In a separate calculation of its elastic constants at 0 K, a strain lowered the structure's energy, so it came out mechanically unstable. These values are for it undistorted."]}, "run_times": {"this_property": ["HSE06 single point (10 atoms, 16 k-points): 8 s on 16 vCPUs (Intel Xeon).", "HSE06 DFPT permittivity and Born charges with their ground state (10 atoms, 16 k-points, further k-points of its own for the field's response): 65 s on 16 vCPUs (Intel Xeon).", "Together these used 19 vCPU-minutes."]}}